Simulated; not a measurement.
{"formula": "LiOsWO6", "space_group": "P4_2nm", "property": "Bader charges", "method": {"name": "r²SCAN, with Bader's analysis of the density", "program": "our DFT code", "known_error": "In our tests on over 100 crystals, our DFT code's and VASP's mean charges of an element differed by 0.01 e in the median, and by about 0.3 e at most, in perchlorates, where our DFT code's match a calculation with all the electrons."}, "notes": ["A Bader charge is not an oxidation state: in a salt it's usually smaller, and in an alloy it also counts how the atoms share the space.", "Our own script averages the atoms' charges, and gives any maximum of the density on a bond between two like atoms of a non-metal or metalloid to those atoms.", "The values leave out spin–orbit coupling.", "The remaining notes are on the crystal's structure and ground state.", "The magnetic orders were compared without spin–orbit coupling, which is strong on Os, and can change which is lowest.", "r²SCAN can choose the wrong magnetic order, or give one to a crystal that really has none."], "caution": "The crystal's structure or ground state is in some doubt; see the notes after the results.", "values": {"mean_charges_e": {"Li": 0.91, "Os": 2.46, "W": 3.11, "O": -1.08}, "mean_basin_volumes_Å3": {"Li": 3.0, "Os": 10.5, "W": 8.8, "O": 12.6}}, "structure": {"cell": {"a": 4.692, "c": 8.881}, "sites": [["Li", "2a", 0, 0, 0], ["Os", "2a", 0, 0, 0.3262], ["W", "2a", 0, 0, 0.6696], ["O", "4c", 0.1832, 0.1832, 0.498], ["O", "4c", 0.2097, 0.2097, 0.1772], ["O", "4c", 0.208, 0.208, 0.8133]], "relaxed_in": "r²SCAN", "starting_structure": "a calculated one from the Alexandria database"}, "ground_state": {"method": "r²SCAN", "program": "our DFT code", "energy_above_hull_meV_per_atom": 38, "magnetic_order": "antiferromagnetic"}, "notes_on_the_results": {"notes": ["The remaining notes are on the crystal's structure and ground state.", "Without a U, the gap in r²SCAN of a compound with moments on an open d shell can be several times too narrow."]}, "run_times": {"this_property": ["Our DFT code, r²SCAN single point with Bader charges (36 atoms, 128 k-points, spin-polarised): 40 s on 16 vCPUs (Intel Xeon)."]}}